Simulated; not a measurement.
{"formula": "Ba4MgAu3", "space_group": "Pmm2", "property": "orbital make-up of the electronic states", "method": {"name": "r²SCAN, with Löwdin's projections of the states", "program": "our DFT code", "known_error": "In our tests on 61 crystals, our DFT code and VASP agreed within 0.05 eV on a centre and 1 point on a share nine times in ten, but another choice of orbitals often changes a share by 10 to 60% of itself, and typically moves a centre by 0.1 eV, or by 0.3 for an early metal's d and 0.7 for a metal's p."}, "notes": ["Our DFT code projects the states on free atoms' orbitals, made orthogonal by Löwdin's method, and our own script averages over energy, so counts and shares are approximate.", "A shell's centre is the mean energy of the middle 80% of its filled states, over all its element's atoms, and its marks are the means around their 10% and 90% points. Its count includes its share of the bonds, so a formally empty shell has one too.", "Energies are from the Fermi level, and states are counted down to −12 eV, or −17 for Ba 5p. A shell may have gaps between its marks, so its centre is a mean and needn't be a level. Weight in a distant band can pull a mark far out, and the centre too.", "Densities of states are of both spins, and are converged to about 5%, except beside narrow peaks and in dips. Those at the Fermi level are averaged over about 0.1 eV, so beside a steep edge they take in its tail.", "The rest of the states lies in shells that aren't named, such as most elements' outer s, or in no orbital, as between the atoms. Most metals' empty p shells aren't projected on, so their neighbours' counts and shares take in part of that weight.", "The empty d shell of Ba is projected on for the shares, and not for the counts.", "The d shell of Ba is wide enough to take in part of the neighbours' states, so its weight at the Fermi level can be too high.", "These states are calculated without spin–orbit coupling, which would split Au 5d and Ba 5p."], "structure": {"cell": {"a": 4.634, "b": 4.89, "c": 12.742}, "sites": [["Ba", "1a", 0, 0, 0], ["Ba", "1b", 0, 0.5, 0.2528], ["Ba", "1c", 0.5, 0, 0.4704], ["Ba", "1d", 0.5, 0.5, 0.7747], ["Mg", "1a", 0, 0, 0.6788], ["Au", "1b", 0, 0.5, 0.5685], ["Au", "1c", 0.5, 0, 0.2015], ["Au", "1d", 0.5, 0.5, 0.0509]], "relaxed_in": "r²SCAN", "starting_structure": "a calculated one from the Alexandria database"}, "values": {"filled_shells": {"Ba 5p": {"electrons_per_atom": 6.0, "centre_eV": -14.38, "lower_mark_eV": -14.6, "upper_mark_eV": -14.2}, "Au 5d": {"electrons_per_atom": 9.9, "centre_eV": -4.58, "lower_mark_eV": -5.1, "upper_mark_eV": -4.1}}, "states_at_the_fermi_level_per_eV_per_atom": 0.72, "mean_states_per_eV_per_atom_in_ranges_from_the_fermi_level": {"−1.5 to 0 eV": 0.42, "−0.3 to 0 eV": 0.74, "0 to 0.3 eV": 0.72, "0 to 1.5 eV": 1.14}, "shares_at_the_fermi_level_percent": {"Ba 5d": 65, "Au 5d": 2, "the rest": 33}, "states_at_the_fermi_level_per_eV_per_atom_of_its_element": {"Ba 5d": 0.93, "Au 5d": 0.037}}, "ground_state": {"method": "r²SCAN", "program": "our DFT code", "energy_above_hull_meV_per_atom": 46, "magnetic_order": "none"}, "notes_on_the_results": {"notes": ["Within 1.5 eV of the Fermi level the density of states, per eV and atom and averaged over about 0.1 eV, is highest (1.77) at +0.70 eV. Within 1.5 eV of the Fermi level it is lowest (0.072) at −1.40 eV."]}, "run_times": {"this_property": ["Our DFT code, r²SCAN single point with density of states, 2 runs (8 atoms, 168 k-points, 1,176-point k-mesh for the density of states): 67 to 76 s each on 16 vCPUs (AMD EPYC).", "Of these, the runs added for the analysis of the shells (methods run: r²SCAN) used 20 vCPU-minutes.", "Of these, the runs added for the analysis of the Fermi level (methods run: r²SCAN) used 18 vCPU-minutes.", "A calculation may also rest on runs that weren't added for it."]}}